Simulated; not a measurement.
{"material": "amorphous Nb₀.₈Pr₀.₂O₂.₃ on GaN", "family": "amorphous insulators on GaN and silicon carbide", "design": {"channel": "GaN", "host": "Nb", "guest": "Pr", "share": 0.2, "nitrogen": 0}, "what": "one periodic stack of amorphous Nb₀.₈Pr₀.₂O₂.₃ and GaN(0001), with two interfaces", "formula": "Ga120Nb24Pr6H18N120O78", "method": "Quenched from the melt with the learned potential PET-MAD, and partly relaxed in r²SCAN (our DFT code) with the channel's inner planes held. The barriers use this stack's line-up, HSE06 edges for the channel, and dielectric-dependent PBE0 edges for the vibrating glass. The channel is two mirrored halves, whose backs are capped with hydrogen and face each other across a gap.", "check_against_measurements": {"summary": "Barriers for holes were compared with 18 photoemission values from three groups, mostly of simple oxides on GaN. A change of insulator within one group's values was 0.63 eV off, against 1.03 eV for predicting no change, but among the metal oxides alone it was hardly better than predicting no change. Barriers for electrons failed the same check (1.6 eV off, no better than no change), and oxynitrides, the interface's own dipole and the other properties are unchecked.", "properties": {"barrier for holes": {"bar": "missed, with an error in a change of 0.63 eV, where 0.5 was allowed and predicting no change gives 1.03", "least_change_taken_as_resolved": "0.65 eV"}}, "failed": {"barrier for electrons": "an error in a change of 1.63 eV, against a bar of 0.50 and 1.60 for predicting no change"}}, "known_limit": "Against 12 measured cases on GaN and SiC, ten of this method's conduction edges were within about 0.8 eV, as often high as low. MgO's was about 3 eV too low, and that of an oxide of Al and Ti 1.5 eV too high. So a change in the barrier for electrons between insulators was no better than predicting none. Where our DFT code holds a lanthanide's 4f shell in the core, it uses pslibrary's PAW files with an added f projector. That projector was set by agreement with VASP, so a repeat in VASP isn't wholly independent.", "caveats": ["The learned potential treated Pr as La. DFT has Pr with its 4f shell in the core, so the edges leave out any 4f levels.", "By our own rule, a cell is partly crystallised if its cations' strongest Bragg peak is over half a perfect crystal's. Glassy ones have 0.15 to 0.4 of it, and some lie between.", "The hybrid's gaps of these glasses can miss those of real films by about 2 eV either way. Silica's is 9.9 eV against a measured 8.9 (Afanas'ev and Stesmans, 2000), and MgO's barriers on GaN are 2.3 eV for holes and 0.1 for electrons, against a measured 1.2 and 2.8 (Supardan and colleagues, 2019)."], "quench_ps": 14.1, "partly_crystallised": false, "strongest_bragg_peak_of_the_cations": 0.315, "barriers_ev": {"electrons": 1.553, "holes": 0.652}, "r2scan_gap_at_one_k_point_ev": 2.337, "largest_force_left_ev_angstrom": 0.16, "structure_from_learned_potential": {"lattice_angstrom": [[9.567, 5.524, 0.0], [-9.567, 5.524, 0.0], [0.0, 0.0, 47.058]], "sites_fractional": [["Ga", 0.9972, 0.4971, 0.5967], ["Ga", 0.1666, 0.8327, 0.589], ["Ga", 1.0, 0.0025, 0.5965], ["Ga", 0.166, 0.3326, 0.5954], ["Ga", 0.3355, 0.6694, 0.5977], ["Ga", 0.333, 0.1665, 0.5953], ["Ga", 0.501, 0.5007, 0.5969], ["Ga", 0.665, 0.8333, 0.5948], ["Ga", 0.5052, 0.0022, 0.5952], ["Ga", 0.6708, 0.3346, 0.596], ["Ga", 0.834, 0.67, 0.5963], ["Ga", 0.8353, 0.1683, 0.5964], ["N", 0.1657, 0.6643, 0.5834], ["N", 0.3353, 0.9997, 0.5825], ["N", 0.1674, 0.1651, 0.5821], ["N", 0.3343, 0.5025, 0.5839], ["N", 0.4987, 0.8329, 0.582], ["N", 0.502, 0.3335, 0.5827], ["N", 0.6656, 0.6657, 0.5824], ["N", 0.8329, 0.0007, 0.5824], ["N", 0.6691, 0.169, 0.5823], ["N", 0.834, 0.5035, 0.583], ["N", 0.0019, 0.8368, 0.5821], ["N", 0.001, 0.335, 0.5819], ["Ga", 0.1665, 0.6641, 0.5406], ["Ga", 0.3353, 0.0017, 0.5401], ["Ga", 0.1665, 0.1663, 0.5408], ["Ga", 0.3338, 0.5004, 0.5416], ["Ga", 0.4998, 0.8329, 0.5408], ["Ga", 0.5009, 0.334, 0.5412], ["Ga", 0.6661, 0.6661, 0.541], ["Ga", 0.8332, 0.0005, 0.541], ["Ga", 0.6677, 0.1675, 0.5409], ["Ga", 0.8333, 0.5005, 0.5412], ["Ga", 0.9985, 0.834, 0.5402], ["Ga", 0.9999, 0.3332, 0.5409], ["N", 0.0, 0.5, 0.5274], ["N", 0.1667, 0.8333, 0.5274], ["N", 0.0, 0.0, 0.5274], ["N", 0.1667, 0.3333, 0.5274], ["N", 0.3333, 0.6667, 0.5274], ["N", 0.3333, 0.1667, 0.5274], ["N", 0.5, 0.5, 0.5274], ["N", 0.6667, 0.8333, 0.5274], ["N", 0.5, 0.0, 0.5274], ["N", 0.6667, 0.3333, 0.5274], ["N", 0.8333, 0.6667, 0.5274], ["N", 0.8333, 0.1667, 0.5274], ["Ga", 0.0, 0.5, 0.4859], ["Ga", 0.1667, 0.8333, 0.4859], ["Ga", 0.0, 0.0, 0.4859], ["Ga", 0.1667, 0.3333, 0.4859], ["Ga", 0.3333, 0.6667, 0.4859], ["Ga", 0.3333, 0.1667, 0.4859], ["Ga", 0.5, 0.5, 0.4859], ["Ga", 0.6667, 0.8333, 0.4859], ["Ga", 0.5, 0.0, 0.4859], ["Ga", 0.6667, 0.3333, 0.4859], ["Ga", 0.8333, 0.6667, 0.4859], ["Ga", 0.8333, 0.1667, 0.4859], ["N", 0.1667, 0.6667, 0.4722], ["N", 0.3333, 1.0, 0.4722], ["N", 0.1667, 0.1667, 0.4722], ["N", 0.3333, 0.5, 0.4722], ["N", 0.5, 0.8333, 0.4722], ["N", 0.5, 0.3333, 0.4722], ["N", 0.6667, 0.6667, 0.4722], ["N", 0.8333, 1.0, 0.4722], ["N", 0.6667, 0.1667, 0.4722], ["N", 0.8333, 0.5, 0.4722], ["N", 0.0, 0.8333, 0.4722], ["N", 1.0, 0.3333, 0.4722], ["Ga", 0.1667, 0.6667, 0.4307], ["Ga", 0.3333, 1.0, 0.4307], ["Ga", 0.1667, 0.1667, 0.4307], ["Ga", 0.3333, 0.5, 0.4307], ["Ga", 0.5, 0.8333, 0.4307], ["Ga", 0.5, 0.3333, 0.4307], ["Ga", 0.6667, 0.6667, 0.4307], ["Ga", 0.8333, 1.0, 0.4307], ["Ga", 0.6667, 0.1667, 0.4307], ["Ga", 0.8333, 0.5, 0.4307], ["Ga", 0.0, 0.8333, 0.4307], ["Ga", 1.0, 0.3333, 0.4307], ["N", 0.0, 0.5, 0.4171], ["N", 0.1667, 0.8333, 0.4171], ["N", 0.0, 0.0, 0.4171], ["N", 0.1667, 0.3333, 0.4171], ["N", 0.3333, 0.6667, 0.4171], ["N", 0.3333, 0.1667, 0.4171], ["N", 0.5, 0.5, 0.4171], ["N", 0.6667, 0.8333, 0.4171], ["N", 0.5, 0.0, 0.4171], ["N", 0.6667, 0.3333, 0.4171], ["N", 0.8333, 0.6667, 0.4171], ["N", 0.8333, 0.1667, 0.4171], ["Ga", 0.0, 0.5, 0.3755], ["Ga", 0.1667, 0.8333, 0.3755], ["Ga", 0.0, 0.0, 0.3755], ["Ga", 0.1667, 0.3333, 0.3755], ["Ga", 0.3333, 0.6667, 0.3755], ["Ga", 0.3333, 0.1667, 0.3755], ["Ga", 0.5, 0.5, 0.3755], ["Ga", 0.6667, 0.8333, 0.3755], ["Ga", 0.5, 0.0, 0.3755], ["Ga", 0.6667, 0.3333, 0.3755], ["Ga", 0.8333, 0.6667, 0.3755], ["Ga", 0.8333, 0.1667, 0.3755], ["N", 0.1667, 0.6667, 0.3619], ["N", 0.3333, 1.0, 0.3619], ["N", 0.1667, 0.1667, 0.3619], ["N", 0.3333, 0.5, 0.3619], ["N", 0.5, 0.8333, 0.3619], ["N", 0.5, 0.3333, 0.3619], ["N", 0.6667, 0.6667, 0.3619], ["N", 0.8333, 1.0, 0.3619], ["N", 0.6667, 0.1667, 0.3619], ["N", 0.8333, 0.5, 0.3619], ["N", 0.0, 0.8333, 0.3619], ["N", 1.0, 0.3333, 0.3619], ["H", 0.3333, 1.0, 0.3402], ["H", 0.1667, 0.1667, 0.3402], ["H", 0.3333, 0.5, 0.3402], ["H", 0.5, 0.8333, 0.3402], ["H", 0.6667, 0.6667, 0.3402], ["H", 0.6667, 0.1667, 0.3402], ["H", 0.8333, 0.5, 0.3402], ["H", 0.0, 0.8333, 0.3402], ["H", 1.0, 0.3333, 0.3402], ["Ga", 0.0031, 0.4992, 0.9988], ["Ga", 0.1691, 0.83, 0.0001], ["Ga", 0.0043, 0.9989, 0.0028], ["Ga", 0.1703, 0.3354, 0.0023], ["Ga", 0.3359, 0.667, 0.9996], ["Ga", 0.3325, 0.1632, 0.0003], ["Ga", 0.5028, 0.5008, 0.0016], ["Ga", 0.6696, 0.8346, 0.0012], ["Ga", 0.5031, 0.997, 0.0003], ["Ga", 0.6699, 0.3323, 0.9993], ["Ga", 0.8352, 0.6697, 0.9996], ["Ga", 0.8369, 0.1671, 0.9994], ["N", 0.1679, 0.6633, 0.0137], ["N", 0.3358, 0.9987, 0.0131], ["N", 0.1714, 0.1681, 0.0149], ["N", 0.337, 0.5018, 0.0138], ["N", 0.5015, 0.831, 0.0147], ["N", 0.5023, 0.3307, 0.0133], ["N", 0.6684, 0.6668, 0.0142], ["N", 0.8366, 0.0013, 0.014], ["N", 0.6702, 0.1672, 0.0128], ["N", 0.8352, 0.5007, 0.0119], ["N", 0.0034, 0.8317, 0.0142], ["N", 0.0012, 0.3343, 0.014], ["Ga", 0.1668, 0.6659, 0.055], ["Ga", 0.3336, 0.9996, 0.0549], ["Ga", 0.1679, 0.1671, 0.0559], ["Ga", 0.3341, 0.501, 0.0554], ["Ga", 0.4998, 0.8326, 0.0555], ["Ga", 0.5004, 0.3326, 0.055], ["Ga", 0.6672, 0.6669, 0.0554], ["Ga", 0.8334, 0.0005, 0.0554], ["Ga", 0.6673, 0.1668, 0.0548], ["Ga", 0.8339, 0.5002, 0.0544], ["Ga", 0.0005, 0.8326, 0.0554], ["Ga", 0.9997, 0.3338, 0.0552], ["N", 0.0, 0.5, 0.0688], ["N", 0.1667, 0.8333, 0.0688], ["N", 0.0, 0.0, 0.0688], ["N", 0.1667, 0.3333, 0.0688], ["N", 0.3333, 0.6667, 0.0688], ["N", 0.3333, 0.1667, 0.0688], ["N", 0.5, 0.5, 0.0688], ["N", 0.6667, 0.8333, 0.0688], ["N", 0.5, 0.0, 0.0688], ["N", 0.6667, 0.3333, 0.0688], ["N", 0.8333, 0.6667, 0.0688], ["N", 0.8333, 0.1667, 0.0688], ["Ga", 0.0, 0.5, 0.1104], ["Ga", 0.1667, 0.8333, 0.1104], ["Ga", 0.0, 0.0, 0.1104], ["Ga", 0.1667, 0.3333, 0.1104], ["Ga", 0.3333, 0.6667, 0.1104], ["Ga", 0.3333, 0.1667, 0.1104], ["Ga", 0.5, 0.5, 0.1104], ["Ga", 0.6667, 0.8333, 0.1104], ["Ga", 0.5, 0.0, 0.1104], ["Ga", 0.6667, 0.3333, 0.1104], ["Ga", 0.8333, 0.6667, 0.1104], ["Ga", 0.8333, 0.1667, 0.1104], ["N", 0.1667, 0.6667, 0.124], ["N", 0.3333, 1.0, 0.124], ["N", 0.1667, 0.1667, 0.124], ["N", 0.3333, 0.5, 0.124], ["N", 0.5, 0.8333, 0.124], ["N", 0.5, 0.3333, 0.124], ["N", 0.6667, 0.6667, 0.124], ["N", 0.8333, 1.0, 0.124], ["N", 0.6667, 0.1667, 0.124], ["N", 0.8333, 0.5, 0.124], ["N", 0.0, 0.8333, 0.124], ["N", 1.0, 0.3333, 0.124], ["Ga", 0.1667, 0.6667, 0.1656], ["Ga", 0.3333, 1.0, 0.1656], ["Ga", 0.1667, 0.1667, 0.1656], ["Ga", 0.3333, 0.5, 0.1656], ["Ga", 0.5, 0.8333, 0.1656], ["Ga", 0.5, 0.3333, 0.1656], ["Ga", 0.6667, 0.6667, 0.1656], ["Ga", 0.8333, 1.0, 0.1656], ["Ga", 0.6667, 0.1667, 0.1656], ["Ga", 0.8333, 0.5, 0.1656], ["Ga", 0.0, 0.8333, 0.1656], ["Ga", 1.0, 0.3333, 0.1656], ["N", 0.0, 0.5, 0.1792], ["N", 0.1667, 0.8333, 0.1792], ["N", 0.0, 0.0, 0.1792], ["N", 0.1667, 0.3333, 0.1792], ["N", 0.3333, 0.6667, 0.1792], ["N", 0.3333, 0.1667, 0.1792], ["N", 0.5, 0.5, 0.1792], ["N", 0.6667, 0.8333, 0.1792], ["N", 0.5, 0.0, 0.1792], ["N", 0.6667, 0.3333, 0.1792], ["N", 0.8333, 0.6667, 0.1792], ["N", 0.8333, 0.1667, 0.1792], ["Ga", 0.0, 0.5, 0.2208], ["Ga", 0.1667, 0.8333, 0.2208], ["Ga", 0.0, 0.0, 0.2208], ["Ga", 0.1667, 0.3333, 0.2208], ["Ga", 0.3333, 0.6667, 0.2208], ["Ga", 0.3333, 0.1667, 0.2208], ["Ga", 0.5, 0.5, 0.2208], ["Ga", 0.6667, 0.8333, 0.2208], ["Ga", 0.5, 0.0, 0.2208], ["Ga", 0.6667, 0.3333, 0.2208], ["Ga", 0.8333, 0.6667, 0.2208], ["Ga", 0.8333, 0.1667, 0.2208], ["N", 0.1667, 0.6667, 0.2344], ["N", 0.3333, 1.0, 0.2344], ["N", 0.1667, 0.1667, 0.2344], ["N", 0.3333, 0.5, 0.2344], ["N", 0.5, 0.8333, 0.2344], ["N", 0.5, 0.3333, 0.2344], ["N", 0.6667, 0.6667, 0.2344], ["N", 0.8333, 1.0, 0.2344], ["N", 0.6667, 0.1667, 0.2344], ["N", 0.8333, 0.5, 0.2344], ["N", 0.0, 0.8333, 0.2344], ["N", 1.0, 0.3333, 0.2344], ["H", 0.3333, 1.0, 0.256], ["H", 0.1667, 0.1667, 0.256], ["H", 0.3333, 0.5, 0.256], ["H", 0.5, 0.8333, 0.256], ["H", 0.6667, 0.6667, 0.256], ["H", 0.6667, 0.1667, 0.256], ["H", 0.8333, 0.5, 0.256], ["H", 0.0, 0.8333, 0.256], ["H", 1.0, 0.3333, 0.256], ["O", 0.0928, 0.0152, 0.8714], ["O", 0.9432, 0.202, 0.9095], ["Nb", 0.1097, 0.3583, 0.8102], ["Nb", 0.4412, 0.8562, 0.6601], ["O", 0.7029, 0.1647, 0.6847], ["Nb", 0.7437, 0.8375, 0.8298], ["O", 0.1623, 0.3264, 0.9631], ["O", 0.0222, 0.0097, 0.774], ["O", 0.846, 0.0396, 0.8601], ["O", 0.6979, 0.9695, 0.8146], ["O", 0.0013, 0.6142, 0.7491], ["Pr", 0.5741, 0.6444, 0.723], ["O", 0.6072, 0.013, 0.7368], ["O", 0.9697, 0.4764, 0.6352], ["O", 0.8426, 0.4547, 0.6904], ["O", 0.0086, 0.5044, 0.9587], ["O", 0.1495, 0.2973, 0.6332], ["O", 0.7778, 0.3276, 0.7486], ["O", 0.1479, 0.173, 0.9145], ["Nb", 0.9441, 0.9834, 0.7388], ["O", 0.3228, 0.5008, 0.7178], ["O", 0.5756, 0.9542, 0.9072], ["O", 0.5216, 0.9735, 0.9625], ["O", 0.4476, 0.5057, 0.7656], ["O", 0.663, 0.7046, 0.8035], ["Nb", 0.036, 0.1725, 0.661], ["O", 0.8221, 0.5703, 0.7964], ["Nb", 0.2704, 0.4013, 0.7505], ["Nb", 0.4185, 0.9369, 0.8838], ["Pr", 0.5842, 0.4588, 0.7994], ["O", 0.7395, 0.6211, 0.9048], ["O", 0.8943, 0.922, 0.9165], ["O", 0.6591, 0.3266, 0.9579], ["Nb", 0.7565, 0.7608, 0.9319], ["O", 0.6712, 0.329, 0.6367], ["O", 0.9243, 0.8514, 0.8321], ["O", 0.2375, 0.0575, 0.818], ["Nb", 0.251, 0.5443, 0.8721], ["Nb", 0.2569, 0.1226, 0.778], ["O", 0.7565, 0.8514, 0.74], ["O", 0.0009, 0.4684, 0.8078], ["O", 0.0429, 0.7091, 0.9138], ["Pr", 0.2747, 0.0566, 0.7063], ["O", 0.3255, 0.8975, 0.6794], ["Nb", 0.8621, 0.3357, 0.6612], ["Nb", 0.7395, 0.146, 0.8433], ["O", 0.993, 0.3071, 0.6801], ["O", 0.1301, 0.421, 0.7695], ["Nb", 0.1452, 0.6616, 0.9353], ["O", 0.6995, 0.2276, 0.8141], ["Nb", 0.0294, 0.1709, 0.9445], ["O", 0.3386, 0.7014, 0.6364], ["O", 0.5031, 0.4764, 0.6361], ["O", 0.8472, 0.1885, 0.6351], ["Nb", 0.7157, 0.0351, 0.7062], ["Nb", 0.7971, 0.8249, 0.6563], ["Nb", 0.8304, 0.4863, 0.7298], ["O", 0.6672, 0.836, 0.9619], ["Pr", 0.755, 0.1354, 0.7745], ["O", 0.8009, 0.2738, 0.8724], ["Nb", 0.5047, 0.8308, 0.9385], ["O", 0.5671, 0.7065, 0.9181], ["O", 0.3558, 0.1661, 0.6344], ["O", 0.167, 0.8131, 0.9614], ["O", 0.1119, 0.2954, 0.8576], ["O", 0.1641, 0.1674, 0.6825], ["O", 0.2622, 0.9967, 0.7543], ["O", 0.5123, 0.3718, 0.9071], ["O", 0.6964, 0.5306, 0.738], ["O", 0.8289, 0.7035, 0.9616], ["O", 0.8547, 0.9996, 0.6803], ["Nb", 0.9967, 0.6109, 0.7904], ["O", 0.5666, 0.8539, 0.6889], ["O", 0.3405, 0.168, 0.9598], ["O", 0.2239, 0.8745, 0.8666], ["O", 0.3946, 0.0651, 0.9035], ["O", 0.5184, 0.9993, 0.634], ["O", 0.034, 0.9265, 0.7146], ["O", 0.5078, 0.4822, 0.9622], ["O", 0.3375, 0.6774, 0.9602], ["O", 0.5477, 0.0314, 0.8546], ["O", 0.3598, 0.7307, 0.8698], ["O", 0.8666, 0.1829, 0.9602], ["O", 0.8507, 0.719, 0.6336], ["Nb", 0.5033, 0.3209, 0.6517], ["Pr", 0.1607, 0.964, 0.921], ["O", 0.641, 0.7343, 0.8617], ["O", 0.6544, 0.8205, 0.6342], ["O", 0.4752, 0.2921, 0.6891], ["O", 0.721, 0.6984, 0.6844], ["Nb", 0.497, 0.3297, 0.9442], ["Nb", 0.0183, 0.1361, 0.8786], ["Nb", 0.5758, 0.5574, 0.8814], ["O", 0.3758, 0.4905, 0.8839], ["O", 0.2275, 0.2143, 0.7418], ["O", 0.8888, 0.126, 0.7312], ["O", 0.3251, 0.8012, 0.9184], ["Nb", 0.1192, 0.909, 0.8396], ["O", 0.9307, 0.2089, 0.814], ["O", 0.1108, 0.7709, 0.8122], ["O", 0.2329, 0.5225, 0.8319], ["Pr", 0.8446, 0.3311, 0.9207], ["O", 0.5866, 0.4696, 0.8505], ["O", 0.0294, 0.0217, 0.964], ["O", 0.9795, 0.0015, 0.6355], ["O", 0.4438, 0.241, 0.7797], ["O", 0.2247, 0.2884, 0.7972], ["O", 0.1235, 0.5165, 0.9031]]}, "structure_after_r2scan": {"lattice_angstrom": [[9.567, 5.524, 0.0], [-9.567, 5.524, 0.0], [0.0, 0.0, 47.058]], "sites_fractional": [["Ga", 0.997, 0.4957, 0.5972], ["Ga", 0.1671, 0.8325, 0.5896], ["Ga", 0.001, 0.0023, 0.5965], ["Ga", 0.1667, 0.3329, 0.5955], ["Ga", 0.3368, 0.6694, 0.5981], ["Ga", 0.333, 0.1656, 0.5952], ["Ga", 0.5016, 0.4996, 0.5976], ["Ga", 0.666, 0.8331, 0.5955], ["Ga", 0.5061, 0.0019, 0.5954], ["Ga", 0.6713, 0.3334, 0.5961], ["Ga", 0.8348, 0.6705, 0.5966], ["Ga", 0.8363, 0.1674, 0.5968], ["N", 0.1662, 0.6637, 0.5836], ["N", 0.3361, 0.9991, 0.5824], ["N", 0.1682, 0.1655, 0.582], ["N", 0.3358, 0.5026, 0.5839], ["N", 0.4999, 0.8328, 0.582], ["N", 0.5025, 0.3329, 0.5826], ["N", 0.6658, 0.6654, 0.5826], ["N", 0.8336, 1.0, 0.5824], ["N", 0.6704, 0.1684, 0.5822], ["N", 0.8344, 0.5035, 0.583], ["N", 0.003, 0.8369, 0.5818], ["N", 0.0015, 0.3345, 0.5819], ["Ga", 0.1666, 0.664, 0.541], ["Ga", 0.3354, 0.0015, 0.5404], ["Ga", 0.1665, 0.1664, 0.541], ["Ga", 0.3342, 0.5005, 0.5419], ["Ga", 0.5001, 0.833, 0.5411], ["Ga", 0.5011, 0.3342, 0.5414], ["Ga", 0.666, 0.6661, 0.5414], ["Ga", 0.8331, 0.0004, 0.5413], ["Ga", 0.668, 0.1674, 0.5411], ["Ga", 0.8333, 0.5005, 0.5415], ["Ga", 0.9987, 0.8341, 0.5403], ["Ga", 0.9998, 0.333, 0.5411], ["N", 0.0, 0.5, 0.5274], ["N", 0.1667, 0.8333, 0.5274], ["N", 0.0, 0.0, 0.5274], ["N", 0.1667, 0.3333, 0.5274], ["N", 0.3333, 0.6667, 0.5274], ["N", 0.3333, 0.1667, 0.5274], ["N", 0.5, 0.5, 0.5274], ["N", 0.6667, 0.8333, 0.5274], ["N", 0.5, 0.0, 0.5274], ["N", 0.6667, 0.3333, 0.5274], ["N", 0.8333, 0.6667, 0.5274], ["N", 0.8333, 0.1667, 0.5274], ["Ga", 0.0, 0.5, 0.4859], ["Ga", 0.1667, 0.8333, 0.4859], ["Ga", 0.0, 0.0, 0.4859], ["Ga", 0.1667, 0.3333, 0.4859], ["Ga", 0.3333, 0.6667, 0.4859], ["Ga", 0.3333, 0.1667, 0.4859], ["Ga", 0.5, 0.5, 0.4859], ["Ga", 0.6667, 0.8333, 0.4859], ["Ga", 0.5, 0.0, 0.4859], ["Ga", 0.6667, 0.3333, 0.4859], ["Ga", 0.8333, 0.6667, 0.4859], ["Ga", 0.8333, 0.1667, 0.4859], ["N", 0.1667, 0.6667, 0.4722], ["N", 0.3333, 1.0, 0.4722], ["N", 0.1667, 0.1667, 0.4722], ["N", 0.3333, 0.5, 0.4722], ["N", 0.5, 0.8333, 0.4722], ["N", 0.5, 0.3333, 0.4722], ["N", 0.6667, 0.6667, 0.4722], ["N", 0.8333, 1.0, 0.4722], ["N", 0.6667, 0.1667, 0.4722], ["N", 0.8333, 0.5, 0.4722], ["N", 0.0, 0.8333, 0.4722], ["N", 1.0, 0.3333, 0.4722], ["Ga", 0.1667, 0.6667, 0.4307], ["Ga", 0.3333, 1.0, 0.4307], ["Ga", 0.1667, 0.1667, 0.4307], ["Ga", 0.3333, 0.5, 0.4307], ["Ga", 0.5, 0.8333, 0.4307], ["Ga", 0.5, 0.3333, 0.4307], ["Ga", 0.6667, 0.6667, 0.4307], ["Ga", 0.8333, 1.0, 0.4307], ["Ga", 0.6667, 0.1667, 0.4307], ["Ga", 0.8333, 0.5, 0.4307], ["Ga", 0.0, 0.8333, 0.4307], ["Ga", 1.0, 0.3333, 0.4307], ["N", 0.0, 0.5, 0.4171], ["N", 0.1667, 0.8333, 0.4171], ["N", 0.0, 0.0, 0.4171], ["N", 0.1667, 0.3333, 0.4171], ["N", 0.3333, 0.6667, 0.4171], ["N", 0.3333, 0.1667, 0.4171], ["N", 0.5, 0.5, 0.4171], ["N", 0.6667, 0.8333, 0.4171], ["N", 0.5, 0.0, 0.4171], ["N", 0.6667, 0.3333, 0.4171], ["N", 0.8333, 0.6667, 0.4171], ["N", 0.8333, 0.1667, 0.4171], ["Ga", 0.0, 0.5, 0.3755], ["Ga", 0.1667, 0.8333, 0.3755], ["Ga", 0.0, 0.0, 0.3755], ["Ga", 0.1667, 0.3333, 0.3755], ["Ga", 0.3333, 0.6667, 0.3755], ["Ga", 0.3333, 0.1667, 0.3755], ["Ga", 0.5, 0.5, 0.3755], ["Ga", 0.6667, 0.8333, 0.3755], ["Ga", 0.5, 0.0, 0.3755], ["Ga", 0.6667, 0.3333, 0.3755], ["Ga", 0.8333, 0.6667, 0.3755], ["Ga", 0.8333, 0.1667, 0.3755], ["N", 0.1667, 0.6667, 0.3619], ["N", 0.3333, 1.0, 0.3619], ["N", 0.1667, 0.1667, 0.3619], ["N", 0.3333, 0.5, 0.3619], ["N", 0.5, 0.8333, 0.3619], ["N", 0.5, 0.3333, 0.3619], ["N", 0.6667, 0.6667, 0.3619], ["N", 0.8333, 1.0, 0.3619], ["N", 0.6667, 0.1667, 0.3619], ["N", 0.8333, 0.5, 0.3619], ["N", 0.0, 0.8333, 0.3619], ["N", 1.0, 0.3333, 0.3619], ["H", 0.3333, 1.0, 0.3402], ["H", 0.1667, 0.1667, 0.3402], ["H", 0.3333, 0.5, 0.3402], ["H", 0.5, 0.8333, 0.3402], ["H", 0.6667, 0.6667, 0.3402], ["H", 0.6667, 0.1667, 0.3402], ["H", 0.8333, 0.5, 0.3402], ["H", 0.0, 0.8333, 0.3402], ["H", 1.0, 0.3333, 0.3402], ["Ga", 0.9983, 0.4987, 0.0], ["Ga", 0.1654, 0.8301, 0.9994], ["Ga", 0.9989, 0.9986, 0.0028], ["Ga", 0.1666, 0.3359, 0.0021], ["Ga", 0.3317, 0.6671, 0.9995], ["Ga", 0.3284, 0.1631, 0.0005], ["Ga", 0.4998, 0.5021, 0.0015], ["Ga", 0.6643, 0.8339, 0.0001], ["Ga", 0.4998, 0.9961, 0.9988], ["Ga", 0.6648, 0.3319, 0.9986], ["Ga", 0.8309, 0.669, 0.9994], ["Ga", 0.8331, 0.1688, 0.0011], ["N", 0.1644, 0.6646, 0.0138], ["N", 0.333, 0.9982, 0.0126], ["N", 0.1666, 0.1676, 0.0148], ["N", 0.3336, 0.5018, 0.0139], ["N", 0.4983, 0.8317, 0.0143], ["N", 0.4986, 0.3314, 0.0132], ["N", 0.6655, 0.6681, 0.0142], ["N", 0.8312, 0.0, 0.014], ["N", 0.6642, 0.1667, 0.0128], ["N", 0.8297, 0.4998, 0.0123], ["N", 0.9999, 0.832, 0.0138], ["N", 0.9994, 0.3354, 0.0148], ["Ga", 0.1666, 0.6664, 0.0549], ["Ga", 0.3335, 0.9994, 0.0545], ["Ga", 0.1672, 0.1671, 0.0558], ["Ga", 0.3336, 0.501, 0.0553], ["Ga", 0.4997, 0.833, 0.0551], ["Ga", 0.5002, 0.3329, 0.0549], ["Ga", 0.6669, 0.6674, 0.0552], ["Ga", 0.8324, 0.9998, 0.0554], ["Ga", 0.6658, 0.1666, 0.0547], ["Ga", 0.8327, 0.5, 0.0544], ["Ga", 0.0002, 0.8325, 0.0552], ["Ga", 0.9999, 0.334, 0.0556], ["N", 0.0, 0.5, 0.0688], ["N", 0.1667, 0.8333, 0.0688], ["N", 0.0, 0.0, 0.0688], ["N", 0.1667, 0.3333, 0.0688], ["N", 0.3333, 0.6667, 0.0688], ["N", 0.3333, 0.1667, 0.0688], ["N", 0.5, 0.5, 0.0688], ["N", 0.6667, 0.8333, 0.0688], ["N", 0.5, 0.0, 0.0688], ["N", 0.6667, 0.3333, 0.0688], ["N", 0.8333, 0.6667, 0.0688], ["N", 0.8333, 0.1667, 0.0688], ["Ga", 0.0, 0.5, 0.1104], ["Ga", 0.1667, 0.8333, 0.1104], ["Ga", 0.0, 0.0, 0.1104], ["Ga", 0.1667, 0.3333, 0.1104], ["Ga", 0.3333, 0.6667, 0.1104], ["Ga", 0.3333, 0.1667, 0.1104], ["Ga", 0.5, 0.5, 0.1104], ["Ga", 0.6667, 0.8333, 0.1104], ["Ga", 0.5, 0.0, 0.1104], ["Ga", 0.6667, 0.3333, 0.1104], ["Ga", 0.8333, 0.6667, 0.1104], ["Ga", 0.8333, 0.1667, 0.1104], ["N", 0.1667, 0.6667, 0.124], ["N", 0.3333, 1.0, 0.124], ["N", 0.1667, 0.1667, 0.124], ["N", 0.3333, 0.5, 0.124], ["N", 0.5, 0.8333, 0.124], ["N", 0.5, 0.3333, 0.124], ["N", 0.6667, 0.6667, 0.124], ["N", 0.8333, 1.0, 0.124], ["N", 0.6667, 0.1667, 0.124], ["N", 0.8333, 0.5, 0.124], ["N", 0.0, 0.8333, 0.124], ["N", 1.0, 0.3333, 0.124], ["Ga", 0.1667, 0.6667, 0.1656], ["Ga", 0.3333, 1.0, 0.1656], ["Ga", 0.1667, 0.1667, 0.1656], ["Ga", 0.3333, 0.5, 0.1656], ["Ga", 0.5, 0.8333, 0.1656], ["Ga", 0.5, 0.3333, 0.1656], ["Ga", 0.6667, 0.6667, 0.1656], ["Ga", 0.8333, 1.0, 0.1656], ["Ga", 0.6667, 0.1667, 0.1656], ["Ga", 0.8333, 0.5, 0.1656], ["Ga", 0.0, 0.8333, 0.1656], ["Ga", 1.0, 0.3333, 0.1656], ["N", 0.0, 0.5, 0.1792], ["N", 0.1667, 0.8333, 0.1792], ["N", 0.0, 0.0, 0.1792], ["N", 0.1667, 0.3333, 0.1792], ["N", 0.3333, 0.6667, 0.1792], ["N", 0.3333, 0.1667, 0.1792], ["N", 0.5, 0.5, 0.1792], ["N", 0.6667, 0.8333, 0.1792], ["N", 0.5, 0.0, 0.1792], ["N", 0.6667, 0.3333, 0.1792], ["N", 0.8333, 0.6667, 0.1792], ["N", 0.8333, 0.1667, 0.1792], ["Ga", 0.0, 0.5, 0.2208], ["Ga", 0.1667, 0.8333, 0.2208], ["Ga", 0.0, 0.0, 0.2208], ["Ga", 0.1667, 0.3333, 0.2208], ["Ga", 0.3333, 0.6667, 0.2208], ["Ga", 0.3333, 0.1667, 0.2208], ["Ga", 0.5, 0.5, 0.2208], ["Ga", 0.6667, 0.8333, 0.2208], ["Ga", 0.5, 0.0, 0.2208], ["Ga", 0.6667, 0.3333, 0.2208], ["Ga", 0.8333, 0.6667, 0.2208], ["Ga", 0.8333, 0.1667, 0.2208], ["N", 0.1667, 0.6667, 0.2344], ["N", 0.3333, 1.0, 0.2344], ["N", 0.1667, 0.1667, 0.2344], ["N", 0.3333, 0.5, 0.2344], ["N", 0.5, 0.8333, 0.2344], ["N", 0.5, 0.3333, 0.2344], ["N", 0.6667, 0.6667, 0.2344], ["N", 0.8333, 1.0, 0.2344], ["N", 0.6667, 0.1667, 0.2344], ["N", 0.8333, 0.5, 0.2344], ["N", 0.0, 0.8333, 0.2344], ["N", 1.0, 0.3333, 0.2344], ["H", 0.3333, 1.0, 0.256], ["H", 0.1667, 0.1667, 0.256], ["H", 0.3333, 0.5, 0.256], ["H", 0.5, 0.8333, 0.256], ["H", 0.6667, 0.6667, 0.256], ["H", 0.6667, 0.1667, 0.256], ["H", 0.8333, 0.5, 0.256], ["H", 0.0, 0.8333, 0.256], ["H", 1.0, 0.3333, 0.256], ["O", 0.0581, 0.0121, 0.8691], ["O", 0.8975, 0.1697, 0.913], ["Nb", 0.1076, 0.3613, 0.7995], ["Nb", 0.448, 0.8572, 0.66], ["O", 0.7078, 0.1585, 0.6852], ["Nb", 0.7004, 0.8306, 0.8291], ["O", 0.1544, 0.3306, 0.9629], ["O", 0.022, 0.9986, 0.7702], ["O", 0.7971, 0.031, 0.8613], ["O", 0.6646, 0.9708, 0.8152], ["O", 0.9528, 0.6202, 0.7493], ["Pr", 0.5657, 0.6531, 0.7189], ["O", 0.6101, 0.0196, 0.7395], ["O", 0.9662, 0.4703, 0.6351], ["O", 0.8325, 0.4487, 0.6883], ["O", 0.9927, 0.5015, 0.9607], ["O", 0.1534, 0.3022, 0.6331], ["O", 0.7586, 0.3272, 0.7472], ["O", 0.1145, 0.1623, 0.9141], ["Nb", 0.9481, 0.986, 0.7354], ["O", 0.3238, 0.4852, 0.7091], ["O", 0.5306, 0.9273, 0.9026], ["O", 0.5096, 0.9706, 0.9606], ["O", 0.4387, 0.5166, 0.7593], ["O", 0.6194, 0.6994, 0.8026], ["Nb", 0.0392, 0.1762, 0.6609], ["O", 0.7567, 0.5193, 0.7974], ["Nb", 0.2697, 0.3934, 0.7424], ["Nb", 0.3556, 0.8991, 0.8816], ["Pr", 0.5207, 0.451, 0.8006], ["O", 0.6978, 0.5968, 0.905], ["O", 0.8661, 0.8942, 0.9144], ["O", 0.6466, 0.3249, 0.9575], ["Nb", 0.7303, 0.7411, 0.9323], ["O", 0.6685, 0.3216, 0.6362], ["O", 0.8815, 0.8536, 0.8304], ["O", 0.2043, 0.039, 0.8151], ["Nb", 0.1932, 0.5093, 0.8715], ["Nb", 0.2539, 0.1129, 0.7755], ["O", 0.7551, 0.8632, 0.7348], ["O", 0.9758, 0.4462, 0.7972], ["O", 0.0132, 0.6977, 0.9148], ["Pr", 0.2728, 0.0484, 0.7046], ["O", 0.3286, 0.8925, 0.6791], ["Nb", 0.8596, 0.3295, 0.6617], ["Nb", 0.6749, 0.1155, 0.8496], ["O", 0.9968, 0.3101, 0.6803], ["O", 0.1289, 0.4186, 0.7592], ["Nb", 0.1192, 0.6522, 0.9356], ["O", 0.7076, 0.2313, 0.8206], ["Nb", 0.0144, 0.1739, 0.9456], ["O", 0.3445, 0.7016, 0.6366], ["O", 0.5045, 0.4725, 0.6364], ["O", 0.8483, 0.1827, 0.6352], ["Nb", 0.7172, 0.033, 0.7096], ["Nb", 0.8043, 0.8325, 0.6565], ["Nb", 0.8013, 0.4797, 0.7268], ["O", 0.6507, 0.8269, 0.9609], ["Pr", 0.7546, 0.1566, 0.7777], ["O", 0.7308, 0.2383, 0.8797], ["Nb", 0.4821, 0.8218, 0.9364], ["O", 0.5417, 0.6954, 0.9181], ["O", 0.3535, 0.1615, 0.634], ["O", 0.1526, 0.8128, 0.9607], ["O", 0.0589, 0.2899, 0.8651], ["O", 0.1679, 0.169, 0.6818], ["O", 0.2683, 0.9906, 0.7525], ["O", 0.4668, 0.3546, 0.9076], ["O", 0.6588, 0.5124, 0.731], ["O", 0.8181, 0.696, 0.9614], ["O", 0.8643, 0.0041, 0.681], ["Nb", 0.9367, 0.5856, 0.7895], ["O", 0.5678, 0.8525, 0.6899], ["O", 0.3274, 0.171, 0.9605], ["O", 0.1693, 0.8547, 0.8643], ["O", 0.3345, 0.0208, 0.9041], ["O", 0.5199, 0.0012, 0.634], ["O", 0.0334, 0.9207, 0.7116], ["O", 0.5041, 0.4894, 0.9621], ["O", 0.3237, 0.6754, 0.9608], ["O", 0.477, 0.0088, 0.8521], ["O", 0.2815, 0.6978, 0.8661], ["O", 0.8567, 0.1895, 0.9625], ["O", 0.8566, 0.7262, 0.6331], ["Nb", 0.5024, 0.314, 0.6516], ["Pr", 0.1139, 0.9473, 0.9221], ["O", 0.6, 0.7246, 0.8617], ["O", 0.6582, 0.8269, 0.6347], ["O", 0.474, 0.2759, 0.6885], ["O", 0.7288, 0.702, 0.6834], ["Nb", 0.4812, 0.33, 0.9443], ["Nb", 0.9722, 0.1175, 0.8799], ["Nb", 0.5339, 0.5509, 0.8821], ["O", 0.3346, 0.4887, 0.8865], ["O", 0.228, 0.2016, 0.7385], ["O", 0.8927, 0.1331, 0.732], ["O", 0.2962, 0.7664, 0.9168], ["Nb", 0.0748, 0.8992, 0.8372], ["O", 0.9554, 0.1935, 0.8036], ["O", 0.0413, 0.7416, 0.8127], ["O", 0.1987, 0.4843, 0.8306], ["Pr", 0.825, 0.3265, 0.9232], ["O", 0.529, 0.4569, 0.8509], ["O", 0.0077, 0.018, 0.9636], ["O", 0.9855, 0.0062, 0.6353], ["O", 0.439, 0.2294, 0.7817], ["O", 0.2434, 0.3064, 0.7908], ["O", 0.0737, 0.4919, 0.9047]]}, "definitions": "The barrier for holes is the channel's valence edge less the insulator's, and that for electrons is the insulator's conduction edge less the channel's. By our own rule, the glass's valence edge passes over one filled level for every 20 anions, which in oxides usually puts it 0.2 to 0.7 eV under the highest, and with nitrogen can put it further. Its conduction edge passes over up to as many empty levels that are spread over fewer than ten atoms.", "run_times": ["r²SCAN and HSE06 on the channel's crystal in our DFT code (4 atoms): 11 s on 16 vCPUs (Intel Xeon).", "melt, quench and vibrations of the glass with PET-MAD, 6 runs (99 atoms): 1,086 to 1,488 s each on 4 vCPUs (Intel Xeon).", "r²SCAN relaxation of the glass in our DFT code, 6 runs (99 atoms): 230 to 837 s each on 16 vCPUs (AMD EPYC).", "levels of the glass in our DFT code, once with HSE06 and twice with dielectric-dependent PBE0, 6 runs (99 atoms): 269 to 828 s each on 16 vCPUs (AMD EPYC, Intel Xeon).", "melt and quench of the insulator on the channel with PET-MAD, 10 runs (276 atoms): 1,212 to 19,611 s each on 16 vCPUs (AMD EPYC).", "r²SCAN relaxation of the stack in our DFT code, 10 runs (366 atoms): 498 to 903 s each on 16 vCPUs (AMD EPYC, Intel Xeon)."]}